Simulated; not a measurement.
{"formula": "ZrNi4", "space_group": "Imma", "property": "electric field gradients and quadrupole couplings", "method": {"name": "r²SCAN", "program": "our DFT code", "known_error": "In our tests on 74 crystals, none a known magnet or with a U, 83 quadrupole couplings lay typically 10% from the measured ones, but small ones can be far off, and in four salts with nearly degenerate d orbitals Fe's Mössbauer splittings were mostly 1.6 to 3 times too large."}, "notes": ["The gradients are for atoms at rest. Vzz is the tensor's principal value of largest size. A coupling is the size of eQVzz/h, for the isotope's tabulated quadrupole moment Q (Stone, IAEA, INDC(NDS)-0833, 2021). A site's number counts its element's sites in the structure's order.", "The gradients are those of the magnetic state, whose order, uneven filling of the orbitals or slight distortion can give a site a gradient or an asymmetry that the structure's symmetry forbids. Where it makes a site's atoms differ, the largest is given. An NQR line leaves out the hyperfine field of that order, which would split it."], "caution": "Some of these results are doubtful; see the notes after them.", "structure": {"cell": {"a": 3.871, "b": 5.262, "c": 12.223}, "sites": [["Zr", "4e", 0, 0.25, 0.3878], ["Ni", "4a", 0, 0, 0], ["Ni", "4e", 0, 0.25, 0.6087], ["Ni", "8h", 0, 0.0285, 0.8032]], "relaxed_in": "r²SCAN", "starting_structure": "a guess, made by putting other elements into a known structure and scaling its cell"}, "values": {"sites": {"Zr": {"Vzz_1e21_V_per_m2": -0.69, "asymmetry": 0.47, "isotope": "91Zr", "quadrupole_coupling_size_MHz": 2.95, "highest_NQR_line_MHz": 0.85}, "Ni1": {"Vzz_1e21_V_per_m2": 2.74, "asymmetry": 0.74, "Vzz_axis": "along a", "isotope": "61Ni", "quadrupole_coupling_size_MHz": 10.7, "highest_NQR_line_MHz": 5.83}, "Ni2": {"Vzz_1e21_V_per_m2": 2.16, "asymmetry": 0.69, "Vzz_axis": "along b (towards a neighbouring Zr)", "isotope": "61Ni", "quadrupole_coupling_size_MHz": 8.47, "highest_NQR_line_MHz": 4.55}, "Ni3": {"Vzz_1e21_V_per_m2": 1.83, "asymmetry": 0.62, "Vzz_axis": "at 27° to its shortest bond (to Ni)", "isotope": "61Ni", "quadrupole_coupling_size_MHz": 7.15, "highest_NQR_line_MHz": 3.8}}}, "ground_state": {"method": "r²SCAN", "program": "our DFT code", "energy_above_hull_meV_per_atom": 68, "magnetic_order": "ferromagnetic", "kind_of_order_is_decided_in_this_method": false}, "notes_on_the_results": {"notes": ["By Löwdin's projections, Ni1's d orbitals hold 8.86 electrons, and dxy + dx²−y² − (dxz + dyz)/2 − dz² is +0.02, with z along the axis of Vzz; Ni2's d orbitals hold 8.87 electrons, and dxy + dx²−y² − (dxz + dyz)/2 − dz² is 0.00, with z along the axis of Vzz; Ni3's d orbitals hold 8.87 electrons, and dxy + dx²−y² − (dxz + dyz)/2 − dz² is −0.02, with z along the axis of Vzz. These counts move charge from anions to cations, so they compare only between sites with like neighbours, and to about 0.03 electron. A positive imbalance makes Vzz more positive, but uneven p orbitals, which aren't counted, often outweigh it.", "The gradient at Ni1, Ni2 and Ni3 is less sure than the known error says. In our repeats of gradients over 0.3 × 10²¹ V/m² that passed our other checks, our DFT code's and VASP's sizes differed by over a quarter at 17 of 48 sites of Ni and 12 of 44 of Ir, against 4% of all others.", "At Zr, a coarser mesh of k-points may change the gradient by up to a quarter, or by 0.04 × 10²¹ V/m² where it is small.", "The remaining notes are on the crystal's structure and ground state.", "Another structure of this formula, one built by analogy with a form of ErNi₄, in space group C2/m, lies 66 meV per atom below the crystal.", "The magnetic order is undecided, since the lowest states are too close to rank with confidence. DFT often gives a metal weak moments that the real one lacks, so this one's may not be real."]}, "run_times": {"this_property": ["Our DFT code, r²SCAN single point with electric field gradients, 2 runs (10 atoms, spin-polarised): 2.4 min (1,536 k-points) and 4.2 min (3,087 k-points) on 16 vCPUs (Intel Xeon).", "Our DFT code, r²SCAN single point (10 atoms, 800 k-points, spin-polarised): 1.9 min on 16 vCPUs (Intel Xeon).", "Together these used 2.2 vCPU-hours."]}}